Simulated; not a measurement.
{"formula": "Ba2PdPt4In3", "space_group": "P-4m2", "property": "electric field gradients and quadrupole couplings", "method": {"name": "r²SCAN", "program": "our DFT code", "known_error": "These runs use's own PAW data, which differ from the ground state's."}, "notes": ["The gradients are for atoms at rest. Vzz is the tensor's principal value of largest size. A coupling is the size of eQVzz/h, for the isotope's tabulated quadrupole moment Q (Stone, IAEA, INDC(NDS)-0833, 2021). A site's number counts its element's sites in the structure's order.", "Spin–orbit coupling is left out, which can move the gradients at and beside Pt and In. In our tests it moved some heavy elements' by next to nothing, and Bi's in Bi₂Se₃ by over half."], "caution": "Some of these results are doubtful; see the notes after them.", "structure": {"cell": {"a": 4.609, "c": 11.097}, "sites": [["Ba", "2g", 0, 0.5, 0.2445], ["Pd", "1a", 0, 0, 0], ["Pt", "1c", 0.5, 0.5, 0.5], ["Pt", "1d", 0, 0, 0.5], ["Pt", "2g", 0, 0.5, 0.8633], ["In", "1b", 0.5, 0.5, 0], ["In", "2g", 0, 0.5, 0.6234]], "relaxed_in": "r²SCAN", "starting_structure": "a calculated one from the Alexandria database"}, "values": {"sites": {"Ba": {"Vzz_1e21_V_per_m2": -0.9, "asymmetry": 0.85, "isotope": "137Ba", "quadrupole_coupling_size_MHz": 5.15, "highest_NQR_line_MHz": 2.87}, "Pd": {"Vzz_1e21_V_per_m2": -0.84, "asymmetry": 0.0, "isotope": "105Pd", "quadrupole_coupling_size_MHz": 13.4, "highest_NQR_line_MHz": 4.02}, "Pt1": {"Vzz_1e21_V_per_m2": 14.0, "asymmetry": 0.0, "Vzz_axis": "along c"}, "Pt2": {"Vzz_1e21_V_per_m2": 17.2, "asymmetry": 0.0, "Vzz_axis": "along c"}, "Pt3": {"Vzz_1e21_V_per_m2": -15.8, "asymmetry": 0.98}, "In1": {"Vzz_1e21_V_per_m2": 1.65, "asymmetry": 0.0, "isotope": "115In", "quadrupole_coupling_size_MHz": 30.9, "highest_NQR_line_MHz": 5.15}, "In2": {"Vzz_1e21_V_per_m2": -9.63, "asymmetry": 0.09, "isotope": "115In", "quadrupole_coupling_size_MHz": 180, "highest_NQR_line_MHz": 29.9}}}, "ground_state": {"method": "r²SCAN", "program": "our DFT code", "energy_above_hull_meV_per_atom": 88, "magnetic_order": "none"}, "notes_on_the_results": {"notes": ["By Löwdin's projections in our DFT code, Pt1's d orbitals hold 9.15 electrons, and dxy + dx²−y² − (dxz + dyz)/2 − dz² is −0.06, with z along the axis of Vzz; Pt2's d orbitals hold 9.16 electrons, and dxy + dx²−y² − (dxz + dyz)/2 − dz² is −0.06, with z along the axis of Vzz; Pt3's d orbitals hold 9.16 electrons, and dxy + dx²−y² − (dxz + dyz)/2 − dz² is +0.05, with z along the axis of Vzz. These counts move charge from anions to cations, so they compare only between sites with like neighbours, and to about 0.03 electron. A positive imbalance makes Vzz more positive, but uneven p orbitals, which aren't counted, often outweigh it.", "The gradient at Pd, Pt1, Pt2 and Pt3 is what is left of large parts that cancel. In our repeats of gradients over 0.3 × 10²¹ V/m² that passed our other checks, our DFT code's and VASP's sizes differed by over a quarter at 3 of 36 sites of Pd.", "At Ba, Pd, In1 and In2, a coarser mesh of k-points may change the gradient by up to a quarter, or by 0.04 × 10²¹ V/m² where it is small.", "We haven't compared a gradient at Pt1, Pt2 and Pt3 with measurement, so the known error doesn't cover it.", "Where the asymmetry is near 1, Vzz's sign and axis say little."]}, "run_times": {"this_property": ["Our DFT code, r²SCAN single point with electric field gradients (10 atoms, 1,620 k-points): 97 s on 4 vCPUs (Intel Xeon).", "Our DFT code, r²SCAN single point with electric field gradients on a coarser k-mesh as a check (10 atoms, 784 k-points): 89 s on 4 vCPUs (Intel Xeon).", "Our DFT code, r²SCAN single point (10 atoms, 384 k-points): 39 s on 4 vCPUs (AMD EPYC).", "Together these used 15 vCPU-minutes."]}}